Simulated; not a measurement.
{"formula": "TiVIr2", "space_group": "Cmcm", "property": "Bader charges", "method": {"name": "r²SCAN, with Bader's analysis of the density", "program": "our DFT code", "known_error": "In our tests on over 100 crystals, our DFT code's and VASP's mean charges of an element differed by 0.01 e in the median, and by about 0.3 e at most, in perchlorates, where our DFT code's match a calculation with all the electrons."}, "notes": ["A Bader charge is not an oxidation state: in a salt it's usually smaller, and in an alloy it also counts how the atoms share the space.", "Our own script averages the atoms' charges, and gives any maximum of the density on a bond between two like atoms of a non-metal or metalloid to those atoms.", "Electrons between the atoms, as in an electride, count as an atom's unless the density has a maximum there.", "The values leave out spin–orbit coupling.", "The remaining notes are on the crystal's structure and ground state.", "A non-collinear magnetic order, of which none was calculated, may be lower.", "r²SCAN can give a metal moments that are too large, or that the real one lacks, and can choose the wrong order."], "caution": "The crystal's structure or ground state is in some doubt; see the notes after the results.", "values": {"mean_charges_e": {"Ti": 1.58, "V": 1.11, "Ir": -1.35}, "mean_basin_volumes_Å3": {"Ti": 8.4, "V": 9.6, "Ir": 19.6}}, "structure": {"cell": {"a": 6.966, "b": 7.953, "c": 4.136}, "sites": [["Ti", "4c", 0, 0.1527, 0.25], ["V", "4c", 0, 0.5933, 0.25], ["Ir", "8g", 0.2254, 0.8763, 0.25]], "relaxed_in": "r²SCAN", "starting_structure": "a calculated one, made by putting other elements into a structure from the Materials Project or the Crystallography Open Database and relaxing it with the learned potential PET-OMat"}, "ground_state": {"method": "r²SCAN", "program": "our DFT code", "energy_above_hull_meV_per_atom": 0, "magnetic_order": "antiferromagnetic"}, "notes_on_the_results": {"notes": ["The remaining notes are on the crystal's structure and ground state.", "In its magnetic order, a distortion strains the crystal by up to 0.5% and shifts atoms by up to 0.02 Å, which is averaged out in the structure that is given."]}, "run_times": {"this_property": ["Our DFT code, r²SCAN single point with Bader charges (16 atoms, 384 k-points, spin-polarised): 69 s on 16 vCPUs (AMD EPYC)."]}}